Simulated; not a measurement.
{"formula": "Hg4SeS3", "space_group": "Pmn2_1", "property": "lattice thermal conductivity", "of": {"temperature_K": 600}, "method": {"name": "the phonons' Boltzmann equation with three-phonon, four-phonon and isotope scattering but none by electrons, and wave-like tunnelling between branches, on forces from r²SCAN+rVV10", "program": "The DFT code, phono3py 4.13 and FourPhonon 1.3, with our own scripts for the force constants", "known_error": "In our tests near 300 K, some in PBEsol, crystals that were too anharmonic for this method or had imaginary modes came out at 0.3 to 4 times the measured value."}, "notes": ["Se and S are ordered here on sites with like surroundings, over which a real sample may mix them at random. The conductivity is the ordered model's. Scattering by disorder is left out, so the disordered alloy's may be several times lower, above all where it mixes unlike masses.", "An element's sites are numbered in the order in which the structure lists them.", "The supercells' electrons are smeared by 0.2 eV, which weakens any anomaly that comes from the Fermi surface.", "Wavevectors q are in the reciprocal axes of the conventional cell.", "The values leave out spin–orbit coupling."], "caution": "Some of these results are doubtful; see the notes after them.", "values": {"conductivity_W_per_m_K": null}, "structure": {"cell": {"a": 8.417, "b": 7.297, "c": 6.884}, "sites": [["Hg", "2a", 0, 0.1611, 0], ["Hg", "2a", 0, 0.8212, 0.4847], ["Hg", "4b", 0.2442, 0.6625, 0.9818], ["Se", "2a", 0, 0.1648, 0.6124], ["S", "2a", 0, 0.8288, 0.1124], ["S", "4b", 0.2486, 0.3342, 0.1105]], "relaxed_in": "r²SCAN+rVV10", "starting_structure": "a calculated one from the Alexandria database"}, "ground_state": {"method": "r²SCAN+rVV10", "program": "dft", "energy_above_hull_meV_per_atom": 42, "magnetic_order": "none"}, "notes_on_the_results": {"notes": ["The conductivity isn't settled, since in displacements as large as thermal motion's at 600 K the cubic forces are 39.1% of the harmonic ones, and we trust force constants of the lattice at rest only up to 30%. The fitted force constants give no imaginary phonon.", "Its phonons' widths are on average 48.7% of their frequencies, counting none as over 100%, where we trust this perturbation theory only up to 8%. Without four-phonon scattering, whose calculated rates are unsure once they are so high, the mean width would be 10.4%. The solution itself came to 0.31 W/(m K), as a mean over directions. That and the figures below may be far off, and count as no values. In our tests, crystals that were too anharmonic mostly came out at 0.4 to 0.9 times their measured conductivities, but CuI at 4 times. The force constants were fitted to the forces in 86 randomly displaced supercells, without the long-range forces of Born charges, which need a gap.", "By direction, the solution came to 0.31 W/(m K) along a, 0.32 along b and 0.32 along c.", "In r²SCAN+rVV10 the crystal has no gap, or one of under 0.1 eV. Heat that electrons carry, which is most of a good metal's, is left out, and so is their scattering of phonons. In our test, InAs, InSb and black phosphorus, whose calculated gaps are under 0.1 eV, came within 13% of their measured conductivities. Cu, TiC and θ-TaN came within 15% of the lattice's part in published calculations that have that scattering, but W was 4 times as high. Al was about 2 to 3.5 times as high as published even without it. TiN, HfN, TaC and NbC, which were checked for their high values, were 4 to 9 times as high as published lattice parts.", "The heat capacity is 1.55 MJ/(m³ K). In displacements as large as classical thermal motion's, the cubic forces are 39% of the harmonic ones. The strongest bonds set that figure, which says little of a loosely held atom. Over all the modes, most of which carry little heat, the phonons' widths are on average 48.7% of their frequencies, and would be 10.4% without four-phonon scattering. Four-phonon collisions make 62% of the scattering of those that carry the heat.", "Half of the heat is carried by phonons below 59 cm⁻¹, and nine tenths below 88, in a spectrum that reaches 281 and whose widest gap runs from 95 to 141. Half is carried by free paths of over 0.96 nm, in modes that hold 2.1% of the heat capacity. Half is carried by phonons that are faster than 1.1 km/s, and half by those that live longer than 0.61 ps. These medians follow whichever modes still carry the heat, so more scattering can raise them.", "By frequency, in steps of 25 cm⁻¹ from zero, the shares of the heat are 27, 11, 31, 23, 0, 0, 1, 0 and 1%, with 4% above 225. By branch, counted from the lowest at each wavevector, the first 6 carry 12, 9, 0, 1, 1 and 1%, and the other 42 together 75%.", "These are the 8 modes with the largest shares of the heat on this mesh of 441 wavevectors, each with its number of equivalent wavevectors, its frequency, speed and lifetime, and their joint share: branch 1 at q = (1/7, 0, 1/9), ×4, 9 cm⁻¹, 1.1 km/s, 7.6 ps, 1.8%; branch 2 at q = (0, 1/7, 0), ×2, 8 cm⁻¹, 1.1 km/s, 9.9 ps, 1.7%; branch 2 at q = (1/7, 0, 0), ×2, 6 cm⁻¹, 1.1 km/s, 12 ps, 1.7%; branch 1 at q = (0, 1/7, 0), ×2, 8 cm⁻¹, 1.1 km/s, 11 ps, 1.6%; branch 1 at q = (1/7, 1/7, 0), ×4, 10 cm⁻¹, 1.1 km/s, 6.7 ps, 1.6%; branch 1 at q = (0, 0, 1/9), ×2, 6 cm⁻¹, 1.1 km/s, 13 ps, 1.5%; branch 1 at q = (1/7, 0, 0), ×2, 6 cm⁻¹, 1.1 km/s, 12 ps, 1.5%; branch 1 at q = (1/7, 1/7, 1/9), ×8, 12 cm⁻¹, 1.0 km/s, 3.4 ps, 1.3%. The modes nearest Γ also stand for the longer waves that the mesh misses, so their shares, and those of the lowest frequencies, depend on the mesh. The four-phonon rates are sampled at random, so the lifetime and share of a mode that is scattered mostly that way can be far off.", "It would be 131% higher without four-phonon scattering, the same with one isotope of each element, and the same by relaxation times, which treat every collision as resisting the flow. The rise without four-phonon scattering is more than those collisions' share suggests, partly since it rests on modes with little other scattering, which are sampled coarsely. Tunnelling between modes gives 77% of it, or 0.24 W/(m K), which is left out of the shares of the heat above. In grains of 100 nm, whose walls scatter every phonon, it is 0.31 W/(m K), or 100% as much. Of the heat in those grains, tunnelling aside, half is carried below 60 cm⁻¹ and nine tenths below 88, and the lowest three branches carry 21%. Tunnelling isn't calculated again for the mean values without four-phonon scattering, with one isotope of each element and in grains, but is held at 0.24 W/(m K).", "By the fitted force constants, the lowest optical mode at Γ is 14 cm⁻¹, moving the atoms mostly along a, with 92% of its kinetic energy on Hg (44% on Hg3 and 25% on Hg1); and the lowest mode of the waves that double the cell, at q = (1/2, 0, 1/2), is 9 cm⁻¹, with 89% of its kinetic energy on Hg (48% on Hg3 and 32% on Hg1). Under 40 cm⁻¹ the fit can be off by tens of cm⁻¹, and can hide a weak instability.", "At 600 K its phonons are strongly damped. Heat then also shifts their frequencies, which is left out, and can change the value by a third or more.", "A separate calculation of its harmonic spectrum, by frozen waves, found no imaginary mode at its own wavevectors.", "The remaining notes are on the crystal's structure and ground state.", "The ground state's bands, in r²SCAN+rVV10, touch or overlap only slightly, and that functional can close a real gap."]}, "run_times": {"this_property": ["Drawing of randomly displaced supercells: 1 s on 4 vCPUs (Intel Xeon).", "r²SCAN+rVV10 single point, 90 runs: from 29 s (48 atoms, 18 k-points) to 2.8 min (80 atoms, 12 k-points) on 16 vCPUs, summing to 1.9 h.", "phono3py and FourPhonon, phonon Boltzmann transport with three-phonon scattering and randomly sampled four-phonon processes, after a fit of force constants to given forces (16 atoms, 441 three-phonon q-points): 3.8 min on 16 vCPUs (AMD EPYC).", "Together these used 31 vCPU-hours."]}}